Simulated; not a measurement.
{"formula": "C14H14O5", "space_group": "P-1", "property": "effective masses", "method": {"name": "r²SCAN+rVV10 without spin–orbit coupling or phonons, as the bare bands' conductivity masses, averaged over each edge's carriers at 300 K", "program": "The DFT code and BoltzTraP2 26.3.1"}, "notes": ["A carrier's mass is the harmonic mean over directions.", "The distance to the next band is the least at one k-point, among the states within 0.1 eV of the edge.", "Values are capped at 50 mₑ. A heavier mass is only rough, and the interpolation's noise can make it far too light.", "Coordinates of k are in the reciprocal axes of the conventional cell.", "The remaining notes are on the crystal's structure and ground state.", "In a crystal of molecules, the gap in r²SCAN+rVV10 was typically 35 to 45% narrower than by G₀W₀ in our tests."], "structure": {"cell": {"a": 6.847, "b": 9.345, "c": 9.947, "alpha": 64.51, "beta": 80.52, "gamma": 85.93}, "sites": [["C", "2i", -0.0055, 0.2563, 0.4876], ["C", "2i", 0.0577, 0.7348, 0.9166], ["C", "2i", 0.1134, 0.3917, 0.3569], ["C", "2i", 0.1245, 0.1122, 0.5605], ["C", "2i", 0.2196, 0.6391, 0.9159], ["C", "2i", 0.2628, 0.7851, 0.039], ["C", "2i", 0.2922, 0.4339, 0.4064], ["C", "2i", 0.3005, 0.8687, 0.1198], ["C", "2i", 0.3027, 0.1566, 0.6057], ["C", "2i", 0.3511, 0.6713, 0.9935], ["C", "2i", 0.3658, 0.2241, 0.8009], ["C", "2i", 0.4227, 0.2888, 0.4741], ["C", "2i", 0.4366, 0.986, 0.2573], ["C", "2i", 0.4539, 0.8698, 0.1929], ["H", "2i", 0.0191, 0.4959, 0.3105], ["H", "2i", 0.074, 0.7034, 0.4272], ["H", "2i", 0.0798, 0.2478, 0.1279], ["H", "2i", 0.0414, 0.0198, 0.6596], ["H", "2i", 0.1258, 0.7796, 0.5514], ["H", "2i", 0.1671, 0.3555, 0.2662], ["H", "2i", 0.1814, 0.0632, 0.4799], ["H", "2i", 0.1817, 0.9509, 0.1245], ["H", "2i", 0.2382, 0.5556, 0.8662], ["H", "2i", 0.2423, 0.4801, 0.4905], ["H", "2i", 0.38, 0.5265, 0.3109], ["H", "2i", 0.4506, 0.6819, 0.4882], ["H", "2i", 0.4956, 0.6225, 0.0145], ["H", "2i", 0.48, 0.2429, 0.3908], ["O", "2i", 0.0805, 0.8234, 0.9879], ["O", "2i", 0.2313, 0.2061, 0.7231], ["O", "2i", 0.3083, 0.0866, 0.2392], ["O", "2i", 0.324, 0.3108, 0.8638], ["O", "2i", 0.4208, 0.016, 0.6629]], "relaxed_in": "r²SCAN+rVV10", "starting_structure": "a measured one from the Crystallography Open Database"}, "values": {"electron_mass_mₑ": 4.3, "electron_masses_by_direction_mₑ": {"at 3° from [110]": 1.6, "at 15° from [1−10]": 12, "normal to the ab plane": "over 50"}, "electron_density_of_states_mass_mₑ": 6.0, "effective_density_of_conduction_states_at_300_K_per_cm3": 3.6e+20, "conduction_bottom_at": "zone-boundary point k = (0.5, 0, 0.5)", "distance_to_the_next_conduction_band_eV": 0.32, "hole_mass_mₑ": 5.6, "hole_masses_by_direction_mₑ": {"at 7° from [110]": 2.1, "at 11° from [1−10]": 16, "at 2° from the normal to the ab plane": "over 50"}, "hole_density_of_states_mass_mₑ": 7.6, "effective_density_of_valence_states_at_300_K_per_cm3": 5.2e+20, "valence_top_at": "zone-boundary point k = (0.5, 0, 0)", "distance_to_the_next_valence_band_eV": 0.06}, "ground_state": {"method": "r²SCAN+rVV10", "program": "dft", "energy_above_hull_meV_per_atom": 214, "magnetic_order": "none"}, "notes_on_the_results": {"notes": ["Electrons, whose edge lies at the zone-boundary point k = (0.5, 0, 0.5): 1.65 mₑ at 3° from [110], 11.9 at 15° from [1−10] and 130 normal to the ab plane, with a harmonic mean of 4.31. Their density-of-states mass, with all bands and valleys, is 5.96 mₑ. At the edge's own wavevector, the next band lies 0.45 eV higher. Among the states within 0.1 eV of the edge, that vertical distance falls to about 0.32 eV.", "The valence band comes within 0.02 eV of its top at the zone-boundary point k = (0.5, 0, 0.5) too.", "Holes, whose edge lies at the zone-boundary point k = (0.5, 0, 0): 2.13 mₑ at 7° from [110], 16.3 at 11° from [1−10] and 230 at 2° from the normal to the ab plane, with a harmonic mean of 5.62. Their band comes within 0.02 eV of that edge at the zone-boundary point k = (0.5, 0, 0.5), where the gap counts as direct. Their density-of-states mass, with all bands and valleys, is 7.56 mₑ. At the edge's own wavevector, the next band lies 0.18 eV lower. Among the states within 0.1 eV of the edge, that vertical distance falls to about 0.06 eV.", "The remaining notes are on the crystal's structure and ground state.", "Its volume ends 8% smaller than in the measured structure from which it began. The calculation leaves out thermal and zero-point expansion."], "on_the_method": {"known_error": "We have no test on crystals of molecules or on bands as narrow as its electrons' and holes', whose masses depend strongly on the functional, and whose real carriers often hop as small polarons."}}, "run_times": {"this_property": ["r²SCAN+rVV10 single point with band energies, 6 runs (66 atoms, 24 k-points): from 6 s (bands at 1 k-point) to 58 s (bands at 320 k-points) on 16 vCPUs, summing to 3.7 min.", "BoltzTraP2, band interpolation and Boltzmann transport (66 atoms, 4 bands, 564 irreducible k-points): 9 s on 4 vCPUs (AMD EPYC).", "Together these used 60 vCPU-minutes."]}}